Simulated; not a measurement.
{"formula": "CsCoMo2O8", "space_group": "C2/m", "property": "refractive index and optical absorption", "method": {"name": "r²SCAN+U by independent particles, moved to HSE06's gap, without excitons, local fields, phonons or spin–orbit coupling", "program": "dft"}, "notes": ["The onsets share the error of HSE06's gap. In our tests on eight compounds of Cr, Fe, Co or Ni without moments, HSE06's gap was always wider than the measured one, by 0.5 to 2.3 eV, about as much as it lay above plain r²SCAN's.", "Coordinates of k are in the reciprocal axes of the conventional cell.", "The remaining notes are on the crystal's structure and ground state.", "In a compound of low-spin Fe, Co or Ni without moments, the gap in r²SCAN+U can be too wide as well as too narrow."], "caution": "Some of these results are doubtful; see the notes after them.", "values": {"refractive_index_at_long_wavelengths": 1.94, "electronic_permittivity": 3.75, "refractive_index_at_589_nm": 1.99, "refractive_index_at_589_nm_by_polarisation": {"at 14° from c": 1.98, "at 23° from a": 2.0, "at 12° from b": 2.0}, "birefringence_at_long_wavelengths": 0.016, "birefringence_at_589_nm": 0.027, "abbe_number": 23, "onset_of_direct_absorption_at_1_per_μm_eV": 3.95, "onset_above_band_gap_eV": 0.05, "onset_of_direct_absorption_at_10_per_μm_eV": 4.43, "direct_absorption_at_589_nm_per_μm": 0, "efficiency_of_an_ideal_solar_cell_0.5_μm_thick_by_direct_absorption_percent": 0.0}, "structure": {"cell": {"a": 8.869, "b": 5.585, "c": 8.518, "beta": 95.1}, "sites": [["Cs", "2a", 0, 0, 0], ["Co", "2c", 0, 0, 0.5], ["Mo", "4i", 0.3716, 0, 0.6781], ["O", "4i", 0.2111, 0, 0.5403], ["O", "4i", 0.3236, 0, 0.87], ["O", "8j", 0.0145, 0.2389, 0.344]], "relaxed_in": "r²SCAN+U (U = 2.3 eV on Co and 2.7 eV on Mo)", "starting_structure": "a calculated one from the Open Quantum Materials Database"}, "ground_state": {"method": "r²SCAN+U", "program": "dft", "energy_above_hull_meV_per_atom": 28, "magnetic_order": "none"}, "notes_on_the_results": {"notes": ["The shift to HSE06's gap, of 1.17 eV, is probably set by d or f levels. It would then be false for the other transitions, and this spectrum far from the real one.", "Every transition is moved up by 1.17 eV, which makes the least direct gap 3.94 eV, as in HSE06. The band gap in HSE06 is 3.91 eV, and without phonons nothing is absorbed between the two.", "The transition across r²SCAN+U's least direct gap, at a point near k = (0.67, 0, 0.25), is weak: its Kane energy 2|p|²/m is 0.07 eV, as a mean over polarisations. The first transition at that point whose mean Kane energy is 1 eV or more lies 1.72 eV higher.", "Some polarisation reaches 1 per μm at 3.94 eV, and at 4.46 eV all of them do, a spread of 0.51 eV. The first polarisation lies perpendicular to the bc plane and the last perpendicular to the ab plane, 85° apart. In between, the strongest absorption falls back to 2.0 per μm, at 4.17 eV.", "Up to 11 eV, the mean ε₂, smoothed by 0.1 eV, has 6 peaks, of which the lowest in energy and the most prominent are 2.4 at 5.0 eV, 4.9 at 6.1 eV, 4.3 at 8.7 eV and 4.0 at 10.2 eV.", "If this gap lies between the filled and the empty d levels of Co, HSE06 may overstate it, since in pyrite it sets such levels over 1 eV farther apart than GW does (Zhang and Jiang, 2021, Front. Chem. 9, 747972). The onsets would then be too high, and the index too low.", "The remaining notes are on the crystal's structure and ground state.", "In its magnetic order, a distortion shifts atoms by up to 0.03 Å, which is averaged out in the structure that is given."], "on_the_method": {"known_error": "In our test on pyrite, in which so large a shift was set by d levels, this method put the edge of absorption over 1 eV too high."}}, "run_times": {"this_property": ["HSE06 single point with band energies (12 atoms, 48 k-points, bands at 8 k-points): 16 s on 16 vCPUs (AMD EPYC).", "r²SCAN+U single point with independent-particle optics (12 atoms, 196 k-points, 109 bands, k·p interpolation between the k-points): 35 s on 16 vCPUs (Intel Xeon).", "r²SCAN+U single point with independent-particle optics (12 atoms, 196 k-points, 1 k-point for the optics, 36 empty bands): 22 s on 16 vCPUs (Intel Xeon).", "Together these used 19 vCPU-minutes."]}}